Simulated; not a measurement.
{"title": "CF₄ breaking the last Si–O back bond of (*O)SiF₃, on α-cristobalite SiO₂(101) with 4.9 F per nm² (after 2 HF)", "sort": "cleavage of the last back bond", "process": "chemical etching, by neutral molecules or atoms in a vacuum, with no ions, light or solvent", "equation": "(*O)SiF₃ + CF₄(g) → *OCF₃ + SiF₄(g)", "notation": "A star marks an atom that is bound to the rest of the solid, a dot a dangling bond, and (g) one molecule or atom in the gas.", "surface": "α-cristobalite SiO₂(101) with 4.9 F per nm². The surface had already been through (*O)₃SiF + HF(g) → (*O)₂SiF₂ + *OH. Then came (*O)₂SiF₂ + HF(g) → (*O)SiF₃ + *OH. Each earlier step gave the lowest such product that a search found, whatever its barrier.", "molecules": ["CF₄, carbon tetrafluoride"], "series": [{"series": "A molecule breaks one of a surface atom's bonds (the proton's relay: none; the surface: α-cristobalite SiO₂(101) with 4.9 F per nm²; the site: 1; the bond: to *O (a back bond); the atom's end groups: F₃; the atom's bonds to the solid: 1; the earlier steps: 2 × HF)", "what_changes": "the etchant", "here": "CF₄"}, {"series": "A molecule breaks one of a surface atom's bonds (the etchant: CF₄; the proton's relay: none; the atom's end groups: F₃; the atom's bonds to the solid: 1; the earlier steps: 2 × HF; the kind of bond: one to the solid)", "what_changes": "the surface and its site", "here": "α-cristobalite SiO₂(101) with 4.9 F per nm²; site 1; (*O)SiF₃; bond to *O (a back bond)"}, {"series": "A molecule breaks one of a surface atom's bonds (the etchant: CF₄; the proton's relay: none; the surface: α-cristobalite SiO₂(101) with 4.9 F per nm²; the site: 1; the atom's end groups at first: F; the kind of bond: one to the solid; the earlier steps' gas: HF)", "what_changes": "the number of earlier steps on that atom", "here": "2, (*O)SiF₃, bond to *O (a back bond)"}], "method": {"slab": "The slab was cut from the bulk crystal, with two sheets of tetrahedra. Its lowest layers are held at the bulk's places, and their cut bonds are capped with H. Its top was annealed with the learned potential PET-MAD-S 1.6, and r²SCAN+rVV10 then chose among several forms. For this record DFT relaxed all but the 40 held atoms of the slab's 108 (Si₃₂H₁₀O₅₆F₁₀), in a periodic cell of 12.86 by 12.86 Å at 99° (1.63 nm²) that is 25 Å high. The cell's sides and the held atoms' places were set beforehand, with our DFT code, another plane-wave PAW code.", "dft": "Plane-wave PAW DFT in VASP 6.6.1, with a cutoff of 500 eV, the Γ point alone, Gaussian smearing of 0.01 eV and a dipole correction. Each gas is one molecule in a box, at the same cutoff. The PAW datasets are VASP's C_GW_new, F_GW_new, H_GW, O_GW_new and Si, whose projectors are applied in real space on slabs. Structures were converged on r²SCAN+rVV10's own forces, to 0.03 eV/Å unless a doubt says otherwise, by our optimiser, in which a learned potential only chooses the next point. Each energy is then a single point from a fresh start, with its total moment held at a whole number. Where a closed shell on a slab had orbitals that polarise easily, or a narrow gap, a start with opposed moments was tried too, and a triplet if that won, if the gap was narrow or, in r²SCAN+rVV10, if one atom had filled and empty levels close together. A molecule with a small gap was tried at other total moments. Other methods began from r²SCAN+rVV10's moments, and on a slab kept an open shell's total. The lowest state is given, and that search can miss a lower one. The values in HSE06-D3(BJ), rev-vdW-DF2 and RPBE are such single points on r²SCAN+rVV10's structures, and not those methods' own minima or saddles. RPBE has no dispersion term, so can put a state that dispersion binds, as it does a large adsorbed molecule, far too high. Short launches in RPBE start each run, seed its spins, and print the charges of r²SCAN+rVV10's orbitals, which they then hold still. Their energies and forces, of which VASP can warn, aren't used. HSE06's exact exchange is on VASP's coarser grid (PRECFOCK = Fast), which by an estimate puts about 1% of such cases off by 0.02 to 0.05 eV, or over 10% of a small value.", "search": "Paths were searched with the potential PET-MAD (PET-MAD-S 1.6, learned from r²SCAN without spin), with D3(BJ) added. From 1 choice of reacting atoms it relaxed 108 poses with the bonds half made, tried to climb from 16 of them to saddles, and drove the bonds from 10 other starts, and found 9 paths, repeats included. 4 of the lowest paths were then tried in DFT. The record gives one that runs downhill from the gas if there is one, and otherwise the lowest, preferring those without side reactions. Each saddle has a negative curvature in DFT, and was followed down on both sides. A lower path, or another reaction altogether, may exist. Any barrier between the gas and the path's start wasn't searched for in DFT. Beside those counts, a second search from 29 new starts, with another learned potential, offered DFT two further paths. The path that is given came from it. The lowest product was also sought by a second search, from new starts.", "clusters": "A value “on a cluster” is the slab's in HSE06-D3(BJ), plus the named method's less HSE06-D3(BJ)'s on CH3F7OSi2, which is cut from each structure around the reacting atoms, with H on its 3 cut bonds. A gas is its own cluster. Those runs are PySCF's, all-electron and scalar-relativistic (X2C), with density fitting and no counterpoise correction. The functionals are in x2c-TZVPPall with added diffuse functions, and the VV10 and rVV10 terms are evaluated on densities that were converged without them. CCSD(T) is on restricted Hartree–Fock orbitals in x2c-TZVPPall, with a frozen core, and without the empty natural orbitals that MP2 and HSE06 hardly fill. MP2 adds those orbitals and the step to x2c-QZVPPall with diffuse functions, without extrapolating. Whatever the cluster leaves out, such as most of a molecule's binding by dispersion, stays the hybrid's. As a test of the cut, the change from r²SCAN+rVV10 to HSE06-D3(BJ) in the barrier differs by 0.09 eV between cluster and slab, or 3% of that value. In six steps of deposition, ωB97M-V's values on a cluster lay a mean 0.07 eV (6%) from its values on the whole slab in our DFT code, mostly binding more, and 0.19 eV (25%) for one adsorption.", "zero_point_terms": "They are harmonic, from the vibrations of 11 atoms at and around the reacting bonds, with all the others held. DFT's are from central differences of 0.03 Å, which soften the turning of an X–H, so that a free H₂'s or HF's reads up to about 200i cm⁻¹. "}, "known_errors": ["Where 17 saddles from the same search were set against experiments, mostly for small molecules on silicon and metals, r²SCAN+rVV10's energy from the gas was off by 0.38 eV on average (70% of their mean size), and too low in 16. Against seven measured activation energies of eliminations from silanes, halodisilanes and germanes in the gas, r²SCAN+rVV10 with zero-point terms was off by 0.18 eV on average (8%), and missed our mark on the changes between like reactions (0.28 eV off, or about 100% of their mean size). On those molecules ωB97M-V (7%) and CCSD(T) (5%) met our marks. The highest step of one atom's removal didn't predict the measured activation energies of eight whole etches of Si and SiO₂, and missed our mark. Three of those, all by halogens or their atoms, had a stage for which no path to a stable product was found, and the other five were off by 0.8 eV on average (about 80%). These checks, and any counts of repeated searches, are from calculations in our DFT code, another code. The quickest 26 of 28 steps that were searched afresh in both codes had the same sort of outcome, though in one a search found only a part of the path. Their r²SCAN+rVV10 barriers and other energies differed by a mean 0.018 eV (under 2%), and by at most 0.05 eV but for two reaction energies (0.13 and 0.28 eV), whose searches probably found different products. The other 2 weren't compared.", "In a random 44 steps with a whole barrier, a harder search from another seed moved that by a mean 0.04 eV (3%), and lowered no highest saddle by over 0.05 eV, but in two it found only a barrier 0.3 or 0.5 eV (5 or 48%) higher. Of eight with a partial or stray path, it lowered one by 1.05 eV (75% of those barriers' mean). Of 11 with no barrier, it gave a saddle in one. ", "Energies are electronic ones, extrapolated to no smearing, with no zero-point, thermal or entropy terms and no spin–orbit coupling. They hold for this slab and coverage, and the slab's size wasn't varied for this case.", "A surface that earlier steps prepared may not be in its lowest form. "], "reacting_bonds": {"mechanism_searched": "The reacting Si atom gains F, and the O atom from which it parts gains CF₃.", "site_and_mechanism": "directly", "bonds_to_form": ["Si81–F110", "O85–C109"], "bonds_to_break": ["F110–C109", "Si81–O85"]}, "outcome": "One saddle was found on the path.", "values": [{"quantity": "barrier", "definition": "The energy of the saddle less that of the adsorbed complex. The path itself starts 0.20 eV above the latter, and no barrier between those two was calculated.", "eV": {"r²SCAN+rVV10": 3.44, "CCSD(T) on a cluster": 3.87, "HSE06-D3(BJ)": 3.82, "rev-vdW-DF2": 3.45, "RPBE": 4.11, "ωB97M-V on a cluster": 3.7}, "agreement": "The slab's 3 methods with dispersion span 0.38 eV, or 11% of r²SCAN+rVV10's value.", "zero_point_term_to_add_eV": {"r²SCAN+rVV10": -0.01}}, {"quantity": "saddle's energy from the gas", "definition": "The energy of the saddle less that of the reactants apart. It's negative where the saddle lies below the gas's level.", "eV": {"r²SCAN+rVV10": 3.2, "CCSD(T) on a cluster": 3.77, "HSE06-D3(BJ)": 3.73, "rev-vdW-DF2": 3.32, "RPBE": 4.43, "ωB97M-V on a cluster": 3.6}, "agreement": "The slab's 3 methods with dispersion agree on the sign, and span 0.53 eV, or 17% of r²SCAN+rVV10's value. RPBE, without dispersion, has the same sign as r²SCAN+rVV10.", "zero_point_term_to_add_eV": {"r²SCAN+rVV10": 0.01}}, {"quantity": "reverse barrier", "definition": "The energy of the saddle less that of the path's end.", "eV": {"r²SCAN+rVV10": 3.51, "CCSD(T) on a cluster": 3.96, "HSE06-D3(BJ)": 3.85, "rev-vdW-DF2": 3.54, "RPBE": 4.31, "ωB97M-V on a cluster": 3.77}, "agreement": "The slab's 3 methods with dispersion span 0.34 eV, or 10% of r²SCAN+rVV10's value.", "zero_point_term_to_add_eV": {"r²SCAN+rVV10": 0.0}}, {"quantity": "largest rise", "definition": "Each method's own largest rise from one state to a later one, between the reactants and the products, among the states that it calculated. In r²SCAN+rVV10 it's from the adsorbed complex to the saddle.", "eV": {"r²SCAN+rVV10": 3.44, "CCSD(T) on a cluster": 3.87, "HSE06-D3(BJ)": 3.82, "rev-vdW-DF2": 3.45, "RPBE": 4.43, "ωB97M-V on a cluster": 3.7}, "agreement": "The slab's 3 methods with dispersion span 0.38 eV, or 11% of r²SCAN+rVV10's value.", "zero_point_term_to_add_eV": {"r²SCAN+rVV10": -0.01}}, {"quantity": "adsorption energy", "definition": "The energy of the adsorbed complex less that of the reactants apart. It's negative where the gas binds, before it reacts. Only places near the reacting sites were searched.", "eV": {"r²SCAN+rVV10": -0.24, "CCSD(T) on a cluster": -0.1, "HSE06-D3(BJ)": -0.09, "rev-vdW-DF2": -0.13, "RPBE": 0.32, "ωB97M-V on a cluster": -0.11}, "agreement": "The slab's 3 methods with dispersion agree on the sign, and span 0.15 eV, or 62% of r²SCAN+rVV10's value. RPBE, without dispersion, has the opposite sign to r²SCAN+rVV10.", "zero_point_term_to_add_eV": {"r²SCAN+rVV10": 0.02}}, {"quantity": "reaction energy", "definition": "The energy of the products apart less that of the reactants apart. It's negative where the step releases energy. The surface after was relaxed from this path's end, and may not be in its lowest form.", "eV": {"r²SCAN+rVV10": -0.04, "CCSD(T) on a cluster": 0.01, "HSE06-D3(BJ)": 0.06, "rev-vdW-DF2": -0.08, "RPBE": -0.12, "ωB97M-V on a cluster": 0.03}, "agreement": "The slab's 3 methods with dispersion disagree on the sign, and span 0.14 eV. RPBE, without dispersion, has the same sign as r²SCAN+rVV10. ωB97M-V on a cluster has the opposite sign to r²SCAN+rVV10.", "zero_point_term_to_add_eV": {"r²SCAN+rVV10": -0.01}}, {"quantity": "reaction energy before anything leaves", "definition": "The energy of the path's end less that of the reactants apart.", "eV": {"r²SCAN+rVV10": -0.31, "CCSD(T) on a cluster": -0.19, "HSE06-D3(BJ)": -0.12, "rev-vdW-DF2": -0.22, "RPBE": 0.11, "ωB97M-V on a cluster": -0.18}, "agreement": "The slab's 3 methods with dispersion agree on the sign, and span 0.19 eV, or 61% of r²SCAN+rVV10's value. RPBE, without dispersion, has the opposite sign to r²SCAN+rVV10.", "zero_point_term_to_add_eV": {"r²SCAN+rVV10": 0.01}}, {"quantity": "desorption energy of what leaves", "definition": "The energy of the products apart less that of the path's end. It includes the surface's relaxation afterwards, and no barrier to it was searched for.", "eV": {"r²SCAN+rVV10": 0.27, "CCSD(T) on a cluster": 0.2, "HSE06-D3(BJ)": 0.18, "rev-vdW-DF2": 0.14, "RPBE": -0.23, "ωB97M-V on a cluster": 0.21}, "agreement": "The slab's 3 methods with dispersion agree on the sign, and span 0.13 eV, or 48% of r²SCAN+rVV10's value. RPBE, without dispersion, has the opposite sign to r²SCAN+rVV10.", "zero_point_term_to_add_eV": {"r²SCAN+rVV10": -0.02}}], "rate_constants": {"about": "log₁₀ of rates in s⁻¹ over one saddle at one site, by harmonic transition-state theory. Each takes its method's energies, and r²SCAN+rVV10's quantum vibrations of the atoms that the zero-point terms cover, with those under 50 cm⁻¹ raised to that. The spread is that of the methods with dispersion. It isn't the whole error, since tunnelling, other paths, anharmonic motion and the other atoms' entropy are left out. None is given where a barrier is too low for the theory, or from a molecule that the method binds by under 3kT. They haven't been checked against measurements, and aren't rates of growth or etching.", "tables": [{"of": "From the gas over the saddle. It's for a free site and an ideal gas at 1 Torr, and holds while adsorbed molecules mostly desorb again. None is given where they would mostly fill the site.", "rates": [{"celsius": 25, "log10_per_second": {"r²SCAN+rVV10": -54.1, "CCSD(T) on a cluster": -63.7, "HSE06-D3(BJ)": -63.0, "rev-vdW-DF2": -56.1, "RPBE": -74.8, "ωB97M-V on a cluster": -60.8}, "spread_in_decades": 9.6}, {"celsius": 250, "log10_per_second": {"r²SCAN+rVV10": -30.4, "CCSD(T) on a cluster": -35.9, "HSE06-D3(BJ)": -35.5, "rev-vdW-DF2": -31.5, "RPBE": -42.2, "ωB97M-V on a cluster": -34.2}, "spread_in_decades": 5.5}, {"celsius": 600, "log10_per_second": {"r²SCAN+rVV10": -17.6, "CCSD(T) on a cluster": -20.9, "HSE06-D3(BJ)": -20.6, "rev-vdW-DF2": -18.3, "RPBE": -24.6, "ωB97M-V on a cluster": -19.9}, "spread_in_decades": 3.3}]}, {"of": "From the adsorbed complex over the saddle. The molecule can desorb instead, so this doesn't rank gases by how readily they react.", "rates": [{"celsius": 25, "log10_per_second": {"r²SCAN+rVV10": -46.9, "CCSD(T) on a cluster": -54.2, "HSE06-D3(BJ)": null, "rev-vdW-DF2": -47.0, "RPBE": null, "ωB97M-V on a cluster": -51.4}}, {"celsius": 250, "log10_per_second": {"r²SCAN+rVV10": -22.0, "CCSD(T) on a cluster": null, "HSE06-D3(BJ)": null, "rev-vdW-DF2": null, "RPBE": null, "ωB97M-V on a cluster": null}}]}, {"of": "Backwards from the path's end over the saddle. The molecule can desorb instead, so this doesn't rank gases by how readily they react.", "rates": [{"celsius": 25, "log10_per_second": {"r²SCAN+rVV10": -48.5, "CCSD(T) on a cluster": -56.1, "HSE06-D3(BJ)": -54.2, "rev-vdW-DF2": -49.0, "RPBE": null, "ωB97M-V on a cluster": -52.9}, "spread_in_decades": 7.6}, {"celsius": 250, "log10_per_second": {"r²SCAN+rVV10": -23.0, "CCSD(T) on a cluster": -27.3, "HSE06-D3(BJ)": -26.2, "rev-vdW-DF2": null, "RPBE": null, "ωB97M-V on a cluster": -25.5}}, {"celsius": 600, "log10_per_second": {"r²SCAN+rVV10": -9.4, "CCSD(T) on a cluster": null, "HSE06-D3(BJ)": null, "rev-vdW-DF2": null, "RPBE": null, "ωB97M-V on a cluster": null}}]}]}, "notes": ["A separate search over sites and conformers found no product of this equation alone that lies more than 0.05 eV below this path's."], "states": {"about": "All of these are r²SCAN+rVV10's, unless a key names another method. An atom's number is its place in the cell, and a bonded neighbour is any atom within about 1.3 times the sum of the covalent radii, which at a saddle can be a mere contact. Energies count from the surface before the step, with any arriving gas far away. An imaginary wavenumber is from DFT's curvature along a direction that the optimiser's model gave, so its size is roughly a lower limit. Stiff vibrations are the harmonic ones above 1300 cm⁻¹, of the atoms around the reacting bonds alone. A slab's gap and edges are those of the whole thin slab at its k-points, surface states and underside included, so they aren't the material's own. Where a molecule has no bound empty level, its LUMO is a state of its box. The dipole is the whole cell's, and is positive where its positive end is on top. Bader's charges are from VASP's smooth valence density, in basins that critic2 found, and in tests lay up to 0.23 e from those of our DFT code (about 6% of Si's, and 10% of H's). ", "in_order": [{"state": "the surface before the step", "is": "a minimum", "lengths_Å": {"Si81–O85": 1.6}, "bonded_neighbours_Å": {"Si81": "F107 1.56, F101 1.57, F105 1.57, O85 1.60", "O85": "Si81 1.60, Si61 1.62"}, "bader_charges_e": {"Si81": 3.28, "O85": -1.62}, "gap_eV": {"r²SCAN+rVV10": 6.9, "HSE06-D3(BJ)": 8.1}, "band_edges_from_the_vacuum_eV": {"r²SCAN+rVV10": {"highest_filled": -9.17, "lowest_empty": -2.26}, "HSE06-D3(BJ)": {"highest_filled": -10.12, "lowest_empty": -2.02}}, "dipole_e_Å": -0.98, "angles_deg": {"Si81–O85–Si61": 142}}, {"state": "the arriving gas", "is": "a molecule of CF₄", "lengths_Å": {"F110–C109": 1.32}, "bonded_neighbours_Å": {"C109": "F112 1.32, F113 1.32, F110 1.32, F111 1.32", "F110": "C109 1.32"}, "bader_charges_e": {"C109": 2.64, "F110": -0.66}, "homo_lumo_gap_eV": {"r²SCAN+rVV10": 10.78, "HSE06-D3(BJ)": 11.86}}, {"state": "the adsorbed complex", "is": "a minimum off the path, the lowest that was found with the gas whole, which may lie at another site", "energy_eV": -0.24, "lengths_Å": {"F110–C109": 1.32, "F112–Si75": 3.26, "F112–F107": 2.76}, "bonded_neighbours_Å": {"Si75": "F99 1.58, O66 1.61, O51 1.61, O72 1.61", "F107": "Si81 1.56", "C109": "F110 1.32, F113 1.32, F111 1.33, F112 1.33", "F110": "C109 1.32", "F112": "C109 1.33"}, "bader_charges_e": {"Si75": 3.26, "F107": -0.82, "C109": 2.62, "F110": -0.65, "F112": -0.67, "sum over the atoms from the gas": -0.01}, "gap_eV": {"r²SCAN+rVV10": 6.91, "HSE06-D3(BJ)": 8.11}, "dipole_e_Å": -0.94}, {"state": "the path's start", "is": "a minimum", "energy_eV": -0.04, "lengths_Å": {"Si81–F110": 3.54, "O85–C109": 4.8, "F110–C109": 1.33, "Si81–O85": 1.61}}, {"state": "the saddle", "is": "a saddle", "energy_eV": 3.2, "lengths_Å": {"Si81–F110": 1.61, "O85–C109": 2.69, "F110–C109": 2.53, "Si81–O85": 1.79}, "angles_deg": {"C109–F110–Si81": 102, "O85–Si81–F110": 96, "F110–C109–O85": 58, "Si81–O85–C109": 91}, "stiff_vibrations_per_cm": [1624, 1629], "bonded_neighbours_Å": {"Si81": "F110 1.61, F107 1.62, F101 1.62, F105 1.67, O85 1.79", "O85": "Si61 1.62, Si81 1.79", "C109": "F113 1.24, F111 1.24, F112 1.24", "F110": "Si81 1.61"}, "bader_charges_e": {"Si81": 3.3, "O85": -1.57, "C109": 2.65, "F110": -0.84}, "gap_eV": {"r²SCAN+rVV10": 2.43, "HSE06-D3(BJ)": 3.8}, "dipole_e_Å": -0.43}, {"state": "the path's end", "is": "a minimum", "energy_eV": -0.31, "lengths_Å": {"Si81–F110": 1.56, "O85–C109": 1.35, "F110–C109": 3.74, "Si81–O85": 4.56}, "bonded_neighbours_Å": {"Si81": "F107 1.56, F110 1.56, F105 1.56, F101 1.57", "O85": "C109 1.35, Si61 1.65", "C109": "F111 1.34, F113 1.34, F112 1.34, O85 1.35", "F110": "Si81 1.56"}, "bader_charges_e": {"Si81": 3.29, "O85": -1.4, "C109": 2.54, "F110": -0.82}, "gap_eV": {"r²SCAN+rVV10": 6.91, "HSE06-D3(BJ)": 8.12}, "dipole_e_Å": -1.01}, {"state": "the surface after the step", "is": "a minimum", "lengths_Å": {"O85–C109": 1.35}, "bonded_neighbours_Å": {"O85": "C109 1.35, Si61 1.65", "C109": "F113 1.33, F111 1.34, F112 1.34, O85 1.35"}, "bader_charges_e": {"O85": -1.4, "C109": 2.55}, "gap_eV": {"r²SCAN+rVV10": 6.92, "HSE06-D3(BJ)": 8.12}, "band_edges_from_the_vacuum_eV": {"r²SCAN+rVV10": {"highest_filled": -9.15, "lowest_empty": -2.24}, "HSE06-D3(BJ)": {"highest_filled": -10.1, "lowest_empty": -1.98}}, "dipole_e_Å": -1.01}, {"state": "the leaving gas", "is": "a molecule of SiF₄", "lengths_Å": {"Si81–F110": 1.56}, "bonded_neighbours_Å": {"Si81": "F107 1.56, F105 1.56, F101 1.56, F110 1.56", "F110": "Si81 1.56"}, "bader_charges_e": {"Si81": 3.3, "F110": -0.82}, "homo_lumo_gap_eV": {"r²SCAN+rVV10": 10.5, "HSE06-D3(BJ)": 11.51}}]}, "structures": {"about": "Positions in Å of the reacting groups and the atoms that hold them, with the vacuum along +z. The minima and saddles are r²SCAN+rVV10's. The slab is periodic in its plane, so two bonded atoms may be printed a cell apart.", "the path's start": "Si61 7.53 13.98 11.80; Si81 6.70 12.88 14.47; O85 6.62 13.19 12.89; F101 7.84 13.74 15.11; F105 5.34 13.21 15.15; F107 7.02 11.37 14.72; C109 4.91 16.18 16.24; F110 6.19 15.83 16.36; F111 4.17 15.43 17.03; F112 4.77 17.45 16.57; F113 4.53 16.01 14.98", "the saddle": "Si61 7.60 13.94 11.82; Si81 7.43 11.96 14.31; O85 6.92 13.13 13.06; F101 8.94 12.03 13.71; F105 5.84 11.49 14.29; F107 7.80 10.59 15.08; C109 5.61 14.60 14.88; F110 7.45 13.00 15.53; F111 5.05 13.73 15.56; F112 6.56 15.26 15.32; F113 5.02 15.01 13.86", "the path's end": "Si61 7.54 14.03 11.78; Si81 7.65 10.46 16.24; O85 6.52 13.28 12.84; F101 8.51 11.12 15.10; F105 6.40 9.78 15.61; F107 8.51 9.41 17.00; C109 6.42 13.55 14.16; F110 7.20 11.58 17.23; F111 5.85 12.51 14.77; F112 7.62 13.77 14.71; F113 5.67 14.63 14.38"}, "run_times": ["search for the lowest product with the learned potential PET-MAD and D3(BJ), 3 runs (106 to 113 atoms): 309 to 512 s each on 16 vCPUs (AMD EPYC).", "relaxations with the learned potential PET-MAD and D3(BJ) (108 atoms): 595 s on 8 vCPUs (AMD EPYC).", "search for the step's paths with the learned potential PET-MAD and D3(BJ) (113 atoms): 3,328 s on 16 vCPUs (AMD EPYC).", "starts for a second search with the learned potential PET-MAD and D3(BJ) (113 atoms): 380 s on 8 vCPUs (AMD EPYC).", "searches for saddles and their ends with a learned potential, and not DFT (113 atoms): 164 s on one shared H100.", "single points on a second search's paths with the learned potential PET-MAD and D3(BJ) (113 atoms): 147 s on 4 vCPUs (AMD EPYC).", "first guesses at the step's saddles with the learned potential PET-MAD and D3(BJ) (113 atoms): 327 s on 16 vCPUs (AMD EPYC).", "relaxations with a learned potential, and not DFT (108 atoms): 21 s on one shared H100.", "checks of the proposed structures with the learned potential PET-MAD and D3(BJ) (113 atoms): 39 s on 8 vCPUs (AMD EPYC).", "single points of a molecule or a capped cluster in HSE06-D3(BJ), ωB97M-V, r²SCAN+rVV10, in a triple-zeta basis, in PySCF, 4 runs (5 to 9 atoms): 41 to 65 s each on 8 vCPUs (AMD EPYC, Intel Xeon).", "CCSD(T) of a molecule or a capped cluster in a triple-zeta basis, with MP2 in a quadruple-zeta one, in PySCF, 4 runs (5 to 9 atoms): 35 to 115 s each on 8 vCPUs (AMD EPYC, Intel Xeon).", "single points of a molecule or a capped cluster in HSE06-D3(BJ), ωB97M-V, r²SCAN+rVV10, in a triple-zeta basis, in PySCF, 3 runs (14 atoms): 87 to 112 s each on 16 vCPUs (AMD EPYC, Intel Xeon).", "CCSD(T) of a molecule or a capped cluster in a triple-zeta basis, with MP2 in a quadruple-zeta one, in PySCF, 3 runs (14 atoms): 1,315 to 2,415 s each on 16 vCPUs (AMD EPYC, Intel Xeon)."]}